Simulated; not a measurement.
{"formula": "GdScO3", "space_group": "Pnma", "property": "pair of antisites", "of": {"defect": "Gd and Sc on each other's sites", "charge": 0}, "method": {"name": "r²SCAN supercell, relaxed in a fixed cell", "program": "dft", "known_error": "It wasn't checked against measurement; in seven tests a larger cell changed it by up to 0.34 eV, and may change it by more where the two atoms aren't neighbours or leave their sites."}, "notes": ["Two nearby atoms of unlike elements, from among Gd and Sc, were exchanged in an antiferromagnetic supercell of 80 atoms that repeats every 11.0 Å, and all atoms were relaxed in the fixed cell.", "Only the neutral defect was calculated, though in a crystal with a gap a charged one may cost less.", "The remaining notes are on the crystal's structure and ground state.", "The gap in r²SCAN is typically 20 to 30% too narrow, by our tests.", "r²SCAN can choose the wrong magnetic order, or give one to a crystal that really has none."], "caution": "The crystal's structure or ground state is in some doubt; see the notes after the results.", "values": {"energy_to_exchange_two_nearby_atoms_eV": 1.75}, "structure": {"cell": {"a": 5.75, "b": 7.944, "c": 5.479}, "sites": [["Gd", "4c", 0.0609, 0.25, 0.4819], ["Sc", "4a", 0, 0, 0], ["O", "4c", 0.4498, 0.25, 0.6221], ["O", "8d", 0.1953, 0.5638, 0.6929]], "relaxed_in": "r²SCAN", "starting_structure": "a measured one from the Crystallography Open Database"}, "ground_state": {"method": "r²SCAN", "program": "dft", "energy_above_hull_meV_per_atom": 0, "magnetic_order": "antiferromagnetic"}, "notes_on_the_results": {"notes": ["The cheapest pair is Gd–Sc (3.32 Å), whose exchange takes 1.75 eV.", "The mean distance to the atoms that were nearest to each site goes from 2.30 to 2.12 Å with Sc on Gd's site (4 O, which end at 2.03 to 2.25 Å) and from 2.10 to 2.25 Å with Gd on Sc's site (6 O). The distances that shorten by 0.4 Å or more, to under 3.6 Å, are 1 O–Sc from 2.85 to 2.40 Å and 1 O–O from 3.56 to 3.11 Å.", "The exchanged atoms' moments: Gd +6.8 μB, against +6.9 on its own site. Each is counted in a sphere whose size follows the atom's shortest bond, so part of a change can come from that. The crystal's gap in r²SCAN is 4.62 eV, and the swap leaves no level deep in it, and no free electrons or holes. Its filled levels lie up to about 0.1 eV above the valence band.", "A learned potential (PET-OMat) gave DFT its first guesses, and found no other low minimum by pushing the atoms around this pair, leaving aside any in which it goes back. Also relaxed: Gd–Sc (3.48 Å), 0.05 eV higher; Gd–Sc (3.21 Å), 0.05 eV higher.", "The remaining notes are on the crystal's structure and ground state.", "Learned potentials relaxed some other structures of this formula and put them higher, and DFT didn't calculate them, so one may still be lower."]}, "run_times": {"this_property": ["The learned potential PET-OMat, relaxations of a supercell with an antisite pair (80 atoms, 3 defect positions): 40 s on 16 vCPUs (Intel Xeon).", "r²SCAN relaxation in a fixed cell, 4 runs (80 atoms, 8 k-points, spin-polarised): from 94 s to 1.8 min (both of those: 5 steps) on 16 vCPUs (AMD EPYC), summing to 6.7 min.", "r²SCAN single point, 12 runs (80 atoms, spin-polarised): from 47 s (8 k-points) to 97 s (16 k-points) on 16 vCPUs, summing to 13 min.", "r²SCAN single point, 2 runs (20 atoms, spin-polarised): 26 s (32 k-points) and 39 s (64 k-points) on 4 vCPUs (AMD EPYC).", "Together these used 5.5 vCPU-hours.", "Its runs, timed or not, include those on the perfect crystal."]}}